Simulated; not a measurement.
{"formula": "VSbS3", "space_group": "Pnma", "property": "band gap and magnetic moments under pressure", "method": {"name": "r²SCAN+rVV10, from cells of slightly less and more volume with the shape and atoms relaxed, at 0 K", "program": "dft", "known_error": "In our tests of r²SCAN on nine mostly stiff crystals without moments, the gap's dE/d ln V was on average 1.0 eV from the measured one and its dE/dP 7 meV per GPa, though a soft crystal's error per GPa can be many times that, and those tests say nothing of a magnet's slopes."}, "notes": ["Its molecules, chains or layers are only weakly bound to one another, so the modulus, and any slope per GPa, is rough.", "The slopes leave out spin–orbit coupling, which can change them.", "The remaining notes are on the crystal's structure and ground state.", "Without a U, the gap in r²SCAN+rVV10 of a compound with moments on an open d shell can be several times too narrow.", "r²SCAN+rVV10 can choose the wrong magnetic order, or give one to a crystal that really has none."], "caution": "Some of these results are doubtful; see the notes after them.", "structure": {"cell": {"a": 8.423, "b": 3.649, "c": 13.388}, "sites": [["V", "4c", 0.1339, 0.25, 0.0393], ["Sb", "4c", 0.0236, 0.25, 0.6518], ["S", "4c", 0.0134, 0.25, 0.8862], ["S", "4c", 0.175, 0.25, 0.4904], ["S", "4c", 0.285, 0.25, 0.2016]], "relaxed_in": "r²SCAN+rVV10", "starting_structure": "a calculated one from the Alexandria database"}, "values": {"gap_slope_with_pressure_meV_per_GPa": 4.8, "gap_slope_with_log_volume_eV": -0.18, "least_direct_gap_slope_with_log_volume_eV": -0.25, "log_moment_slope_with_log_volume": 0.18, "hydrostatic_bulk_modulus_GPa": 38.7}, "ground_state": {"method": "r²SCAN+rVV10", "program": "dft", "energy_above_hull_meV_per_atom": 0, "band_gap_eV": 0.56, "band_gap_with_spin_orbit_eV": 0.55, "magnetic_order": "ferromagnetic"}, "notes_on_the_results": {"notes": ["With 2% less and more volume (steps of 0.02 in ln V), and the shape and atoms relaxed, in the same magnetic order, the pressure changes by +0.84 and −0.71 GPa, which is a bulk modulus of 38.7 GPa. Each 1% of volume changes a by 0.39%, b by 0.11% and c by 0.51%.", "The r²SCAN+rVV10 gap changes by +2 meV when squeezed and by −6 meV when stretched, so dE/d ln V is −0.18 eV and dE/dP is 4.8 meV per GPa. The two sides differ, so that slope is rough.", "The least direct gap changes by +4 meV when squeezed and by −6 meV when stretched, so its dE/d ln V is −0.25 eV and its dE/dP is 6.4 meV per GPa.", "The integral of the spin density's size, which is 0.49 μB per atom, changes by −0.37% when squeezed and by +0.34% when stretched, so d ln m/d ln V is 0.18. The net moment doesn't change.", "A slope of under 1 eV in the volume is within the method's error, so even its sign is unsure."]}, "run_times": {"this_property": ["r²SCAN+rVV10 relaxation in a fixed cell, 8 runs (20 atoms, 96 k-points, spin-polarised): from 19 s (1 step) to 48 s (5 steps) on 16 vCPUs (AMD EPYC), summing to 4.3 min.", "r²SCAN+rVV10 single point with band energies, 3 runs (20 atoms, 96 k-points, bands at 27 k-points, spin-polarised): 19 to 24 s each on 16 vCPUs (AMD EPYC), summing to 66 s.", "Together these used 87 vCPU-minutes."]}}